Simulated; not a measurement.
{"formula": "Ca3GeO", "space_group": "Pm-3m", "property": "point defect", "of": {"defect": "interstitial O"}, "method": {"name": "HSE06 supercell at one k-point, with the atoms held where r²SCAN left them after a search in PBEsol, and corrected for its size", "program": "VASP 6.6.1, with our DFT code for the band gap and the permittivities, and pydefect 0.10.1 for the correction", "known_error": "This sort of defect wasn't checked systematically, but donors' levels deeper than 0.1 eV were 0.3 eV from measured ones on average, and anion vacancies' 0.5 eV."}, "notes": ["Only its likeliest places were calculated, so a lower one may have been missed. Only the nearest neighbours are listed, so longer bonds may be left out.", "The remaining notes are on the crystal's structure and ground state.", "A measured crystal that otherwise matches it is reported with a distortion to a lower symmetry, which the calculated one lacks."], "caution": "Some of these results are doubtful; see the notes after them.", "values": {"host_band_gap_eV": 0.49, "stable_charges": [0], "further_charges_may_be_stable": true, "transition_levels": []}, "structure": {"cell": {"a": 4.705}, "sites": [["Ca", "3c", 0, 0.5, 0.5], ["Ge", "1a", 0, 0, 0], ["O", "1b", 0.5, 0.5, 0.5]], "relaxed_in": "r²SCAN", "starting_structure": "a calculated one from the Materials Project"}, "ground_state": {"method": "r²SCAN", "program": "our DFT code", "energy_above_hull_meV_per_atom": 0, "magnetic_order": "none"}, "notes_on_the_results": {"notes": ["Charges from 0 to −2 were calculated, in a supercell of 50 atoms whose images lie 10.5 Å apart. There, at one mean-value k-point, away from Γ, VASP relaxed nine defect structures with PBEsol, and then, with r²SCAN, the best at each charge that the defect held. A relaxation stops, often at its first step in the second functional, once it is predicted to gain under 4 meV more in the first or 8 meV in the second, and that gain is counted. One that runs out of steps may have up to 50 meV left. The size correction (after Kumagai and Oba) uses a static permittivity of 31, from our DFT code's perturbation theory with r²SCAN. That functional gives this crystal a direct gap of only 0.24 eV, so the permittivity is a rough one, from a coarse k-mesh that avoids the points of high symmetry.", "VASP then ran HSE06 on two of the defect's structures and on the perfect cell, with the atoms held. Those are the states that were stable in r²SCAN or might become so, and the hybrid hasn't tested any other charge. The valence-band top is the perfect cell's highest level, moved by r²SCAN's step from its k-point to the true top, and the gap of 0.5 eV is HSE06's by our DFT code.", "The defect is neutral at every Fermi level, with no level found in the gap. No positive state was found to be stable in the gap. No negative state was found to be stable in the gap (though the crossing (0/−1) lies only 0.40 eV inside the conduction band).", "Counting from the valence-band top, the study from r²SCAN's energies, in the same gap, has no level in the gap.", "At a charge of 0, it has 1 Ge at 2.03 Å and 4 Ca at 2.32 to 2.35 Å.", "No run was made at a positive charge, since the search stops where PBEsol shows no level of the defect's own for more holes, so such a state isn't ruled out.", "Another form of this crystal is 2 meV per atom lower, so this one may be unstable to a distortion that this supercell can't hold.", "The remaining notes are on the crystal's structure and ground state.", "In r²SCAN, a gap as narrow as this crystal's is often half the real one, or less."]}, "run_times": {"this_property": ["Our DFT code, r²SCAN single point (5 atoms, 5×5×5 k-mesh): 4 s on 4 vCPUs (AMD EPYC).", "Our DFT code, HSE06 single point (5 atoms, 128 k-points): 9 s on 16 vCPUs (AMD EPYC).", "Our DFT code, HSE06 single point with band energies (5 atoms, 128 k-points, bands at 2 k-points): 20 s on 16 vCPUs (AMD EPYC).", "Our DFT code, r²SCAN single point with band energies (5 atoms, 256 k-points, bands at 4 k-points): 6 s on 4 vCPUs (AMD EPYC).", "Our DFT code, r²SCAN DFPT permittivity and Born charges with their ground state (5 atoms, 5×5×5 k-mesh): 36 s on 4 vCPUs (AMD EPYC).", "Our DFT code, r²SCAN DFPT Γ-point phonons with their ground state (5 atoms, 5×5×5 k-mesh): 2.2 min on 4 vCPUs (AMD EPYC).", "pydefect, finite-size charge corrections, 7 runs: 2 to 3 s each on 4 vCPUs (AMD EPYC), summing to 17 s.", "Its runs, timed or not, include those on the perfect crystal, and the semilocal search for the defect's structures."]}}